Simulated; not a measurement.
{"series": "Ti(CH3NCH2)(N(CH3)2)2(Cp)* → Ti(N(CH3)2)2(Cp)* + CH3NCH2* (Cp is cyclopentadienyl, C5H5), on the clean faces of conductors", "what_changes": "the face", "about": "These values are gathered from the members' own records, and the series may have further members that aren't given here. A pair of members is compared in the methods that have both. The methods disagree on it if two put it in opposite orders, each by more than any stated margin, and it's otherwise too close to tell if one is within that margin. Signs are counted likewise. A percentage is null where the mean size is within the margin. Agreement between methods doesn't show that they're right.", "quantities": [{"quantity": "the reaction's energy, in eV", "methods_and_checks": ["Plane-wave PAW DFT. rev-vdW-DF2 made the structures and vibrations, from starts that learned potentials proposed, and r²SCAN+rVV10, optB88-vdW and RPBE are single points on those structures. optB88-vdW is close kin to rev-vdW-DF2, so their agreement shows little, and RPBE has no dispersion, so it binds large fragments too weakly. A star marks what is adsorbed. Each fragment is alone in its cell on a clean face, where a film that grows is crowded and rough. Energies are electronic, with no zero-point energy unless they say so. Against 9 binding energies of H, O and small molecules on Ru, Rh and Ir, derived from measurements, the mean absolute error was 0.33 eV (29% of the mean size) in rev-vdW-DF2, 0.49 (43%) in r²SCAN+rVV10, 0.33 (29%) in optB88-vdW and 0.29 (25%) in RPBE. In rev-vdW-DF2, all of them were too strong. RPBE's error is mostly that of NH₃ and two alkanes, which it binds too weakly or not at all. In rev-vdW-DF2, 7 differences between them of over 0.2 eV (0.61 on average) were 25% off, and 100% had the right sign. So rev-vdW-DF2 missed our pass mark (0.2 eV and 25%, with differences under 50% off and 85% right in sign). Trends between faces are barely tested. No measured case had a halogen, a precursor or a large ligand, or was on Mo or a compound. In all 26 whole reactions that were checked against tabulated enthalpies (of metal halides, carbonyls and RuO₄), all four methods put the way from the gaseous precursor to the film too far uphill, by a mean 1.6 to 1.9 eV a molecule (47% to 57% of the mean size). Their spread doesn't show this error, and how it's shared among the steps is unknown."], "members": [{"member": "Al₃Ti(110)", "note": "Ti(CH3NCH2)(N(CH3)2)2(Cp)* has a moment in r²SCAN+rVV10 that differs from rev-vdW-DF2's by over 2 μB, so that energy may include the slab's own magnetism. Ti(N(CH3)2)2(Cp)* has a moment in r²SCAN+rVV10 that differs from rev-vdW-DF2's by over 2 μB, so that energy may include the slab's own magnetism.", "rev-vdW-DF2": -1.08, "r²SCAN+rVV10": -1.02, "optB88-vdW": -0.99, "RPBE": -0.95}, {"member": "C49-TiSi₂(021)", "rev-vdW-DF2": -0.91, "r²SCAN+rVV10": -1.0, "optB88-vdW": -0.74, "RPBE": -0.28}, {"member": "C54-TiSi₂(111)", "rev-vdW-DF2": -1.05, "r²SCAN+rVV10": -1.07, "optB88-vdW": -0.91, "RPBE": -0.27}, {"member": "C54-TiSi₂(131)", "note": "Ti(CH3NCH2)(N(CH3)2)2(Cp)* is 0.48 eV higher in rev-vdW-DF2 in the lowest pose found with no bond past the usual limit.", "rev-vdW-DF2": -1.74, "r²SCAN+rVV10": -1.89, "optB88-vdW": -1.73, "RPBE": -1.84}, {"member": "TiN(100)", "rev-vdW-DF2": -0.25, "r²SCAN+rVV10": -0.07, "optB88-vdW": -0.22, "RPBE": -0.39}, {"member": "TiSi(210)", "rev-vdW-DF2": -1.4, "r²SCAN+rVV10": -1.38, "optB88-vdW": -1.27, "RPBE": -1.13}, {"member": "γ-TiAl(110)", "rev-vdW-DF2": -1.32, "r²SCAN+rVV10": -1.39, "optB88-vdW": -1.16, "RPBE": -0.88}], "agreement": {"margin": 0.05, "all methods but RPBE": {"on_each_member's_sign": {"agree": 7, "disagree": 0}, "on_each_pair's_order": {"agree": 18, "disagree": 0, "too_close_to_tell": 3}}, "all methods": {"on_each_member's_sign": {"agree": 7, "disagree": 0}, "on_each_pair's_order": {"agree": 14, "disagree": 3, "too_close_to_tell": 4}}, "r²SCAN+rVV10 against rev-vdW-DF2": {"on_each_member's_sign": {"agree": 7, "disagree": 0}, "on_each_pair's_order": {"agree": 18, "disagree": 0, "too_close_to_tell": 3}, "mean_difference": -0.01, "mean_absolute_difference_as_percent_of_the_mean_size": 7.6, "mean_absolute_difference_in_changes_between_members_as_percent_of_their_mean_size": 24.1}, "optB88-vdW against rev-vdW-DF2": {"on_each_member's_sign": {"agree": 7, "disagree": 0}, "on_each_pair's_order": {"agree": 20, "disagree": 0, "too_close_to_tell": 1}, "mean_difference": 0.104, "mean_absolute_difference_as_percent_of_the_mean_size": 9.4, "mean_absolute_difference_in_changes_between_members_as_percent_of_their_mean_size": 13.8}, "RPBE against rev-vdW-DF2": {"on_each_member's_sign": {"agree": 7, "disagree": 0}, "on_each_pair's_order": {"agree": 16, "disagree": 3, "too_close_to_tell": 2}, "mean_difference": 0.287, "mean_absolute_difference_as_percent_of_the_mean_size": 32.1, "mean_absolute_difference_in_changes_between_members_as_percent_of_their_mean_size": 79.2}}}, {"quantity": "the barrier, as the rise from the reactants to the highest of them, the top and the products, in eV", "methods_and_checks": ["Plane-wave PAW DFT. rev-vdW-DF2 made the structures and vibrations, from starts that learned potentials proposed, and r²SCAN+rVV10, optB88-vdW and RPBE are single points on those structures. optB88-vdW is close kin to rev-vdW-DF2, so their agreement shows little, and RPBE has no dispersion, so it binds large fragments too weakly. A star marks what is adsorbed. Each fragment is alone in its cell on a clean face, where a film that grows is crowded and rough. Energies are electronic, with no zero-point energy unless they say so. Against 15 barriers of small molecules on Ru, Rh, Ir and NiAl, derived from measurements (three are those of functionals that match molecular beams, one of them RPBE), the mean absolute error was 0.41 eV (46% of the mean size) in rev-vdW-DF2, 0.50 (55%) in r²SCAN+rVV10, 0.35 (39%) in optB88-vdW and 0.16 (18%) in RPBE. On average rev-vdW-DF2 put the 7 from the gas 0.56 eV (77%) too low, the 5 splittings on the surface 0.29 eV (31%) too low and the 3 recombinations 0.28 eV (22%) too high. In rev-vdW-DF2, 29 differences between them of over 0.2 eV (0.87 on average) were 58% off, and 86% had the right sign. So rev-vdW-DF2 missed our pass mark (0.2 eV and 25%, with differences under 50% off and 85% right in sign). RPBE met it. Trends between faces are barely tested. No measured case had a halogen, a precursor or a large ligand, or was on Mo or a silicide. In all 26 whole reactions that were checked against tabulated enthalpies (of metal halides, carbonyls and RuO₄), all four methods put the way from the gaseous precursor to the film too far uphill, by a mean 1.6 to 1.9 eV a molecule (47% to 57% of the mean size). Their spread doesn't show this error, and how it's shared among the steps is unknown."], "members": [{"member": "Al₃Ti(110)", "note": "Ti(CH3NCH2)(N(CH3)2)2(Cp)* has a moment in r²SCAN+rVV10 that differs from rev-vdW-DF2's by over 2 μB, so that energy may include the slab's own magnetism. Ti(N(CH3)2)2(Cp)* has a moment in r²SCAN+rVV10 that differs from rev-vdW-DF2's by over 2 μB, so that energy may include the slab's own magnetism.", "rev-vdW-DF2": 0.55, "r²SCAN+rVV10": 0.43, "optB88-vdW": 0.54, "RPBE": 0.57}, {"member": "C49-TiSi₂(021)", "rev-vdW-DF2": 0.98, "r²SCAN+rVV10": 0.79, "optB88-vdW": 1.02, "RPBE": 1.25}, {"member": "C54-TiSi₂(111)", "r²SCAN+rVV10": 1.62, "optB88-vdW": 1.59, "RPBE": 1.88}, {"member": "C54-TiSi₂(131)", "note": "The Ti–N distance is already 2.90 Å in the minimum before this saddle, which is past what counts as a bond. Ti(CH3NCH2)(N(CH3)2)2(Cp)* is 0.48 eV higher in rev-vdW-DF2 in the lowest pose found with no bond past the usual limit. ", "rev-vdW-DF2": 0.32, "r²SCAN+rVV10": 0.36, "optB88-vdW": 0.35, "RPBE": 0.37}, {"member": "TiN(100)", "rev-vdW-DF2": 1.55, "r²SCAN+rVV10": 1.66, "optB88-vdW": 1.53, "RPBE": 1.27}, {"member": "TiSi(210)", "rev-vdW-DF2": 0.17, "r²SCAN+rVV10": 0.18, "optB88-vdW": 0.17, "RPBE": 0.09}, {"member": "γ-TiAl(110)", "note": "The top has a moment, but r²SCAN+rVV10 would make the whole slab a magnet. So that method ran without spin, and its energy includes rev-vdW-DF2's change with spin, of -0.17 eV. The top has a moment in RPBE that differs from rev-vdW-DF2's by over 2 μB, so that energy may include the slab's own magnetism. The top had the program's warning on its electronic state: unconfirmed state. ", "rev-vdW-DF2": 0.4, "optB88-vdW": 0.41, "RPBE": 0.58}]}]}